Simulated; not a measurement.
{"formula": "Bi3S4", "space_group": "R-3m", "property": "electric field gradients and quadrupole couplings", "method": {"name": "r²SCAN+rVV10", "program": "dft", "known_error": "In our tests on 74 crystals, 83 quadrupole couplings of various elements lay typically 10% from the measured ones, and within 25% four times in five, though small ones can be far off."}, "notes": ["The gradients are for atoms at rest. Vzz is the tensor's principal value of largest size. A coupling is the size of eQVzz/h, for the isotope's tabulated quadrupole moment Q (Stone, IAEA, INDC(NDS)-0833, 2021, and for Bi arXiv:2503.19488). A site's number counts its element's sites in the structure's order. The gradients are calculated with harder PAW data than usual, which can change the gradients at elements other than Bi by about a tenth.", "Spin–orbit coupling is left out, which can move the gradients at and beside Bi. In our tests it moved some heavy elements' by next to nothing, and Bi's in Bi₂Se₃ by over half."], "caution": "Some of these results are doubtful; see the notes after them.", "values": {"sites": {"Bi1": {"Vzz_1e21_V_per_m2": -25.0, "asymmetry": 0.0, "Vzz_axis": "along c", "isotope": "209Bi", "quadrupole_coupling_size_MHz": 255, "highest_NQR_line_MHz": 42.6}, "Bi2": {"Vzz_1e21_V_per_m2": -24.2, "asymmetry": 0.0, "Vzz_axis": "along c", "isotope": "209Bi", "quadrupole_coupling_size_MHz": 247, "highest_NQR_line_MHz": 41.2}, "S1": {"Vzz_1e21_V_per_m2": -6.87, "asymmetry": 0.0, "isotope": "33S", "quadrupole_coupling_size_MHz": 11.5, "highest_NQR_line_MHz": 5.77}, "S2": {"Vzz_1e21_V_per_m2": -0.6, "asymmetry": 0.0, "isotope": "33S", "quadrupole_coupling_size_MHz": 1.0, "highest_NQR_line_MHz": 0.501}}}, "structure": {"cell": {"a": 4.179, "c": 36.36}, "sites": [["Bi", "3a", 0, 0, 0], ["Bi", "6c", 0, 0, 0.4282], ["S", "6c", 0, 0, 0.1298], ["S", "6c", 0, 0, 0.291]], "relaxed_in": "r²SCAN+rVV10", "starting_structure": "a calculated one from the Alexandria database"}, "ground_state": {"method": "r²SCAN+rVV10", "program": "dft", "energy_above_hull_meV_per_atom": 113, "magnetic_order": "none"}, "notes_on_the_results": {"notes": ["By Löwdin's projections, Bi1's p orbital along the axis of Vzz holds 0.85 electrons, and the two across it 0.75 each on average; Bi2's p orbital along the axis of Vzz holds 0.83 electrons, and the two across it 0.73 each on average. These counts move charge from anions to cations, so they compare only between sites with like neighbours, and to about 0.03 electron. In our tests an imbalance of under 0.2 electron followed the gradient poorly.", "At S1 and S2, a coarser mesh of k-points may change the gradient by up to a quarter, or by 0.04 × 10²¹ V/m² where it is small."]}, "run_times": {"this_property": ["r²SCAN+rVV10 single point with electric field gradients, 2 runs (7 atoms, 800 eV cutoff): 20 s (1,323 k-points) and 42 s (2,700 k-points) on 16 vCPUs (AMD EPYC).", "r²SCAN+rVV10 single point (7 atoms, 675 k-points): 14 s on 4 vCPUs (AMD EPYC).", "Together these used 17 vCPU-minutes."]}}